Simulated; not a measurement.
{"formula": "Na4MgBr6", "space_group": "Cc", "property": "orbital make-up of the electronic states", "method": {"name": "r²SCAN+rVV10, with Löwdin's projections of the states", "program": "our DFT code", "known_error": "In our tests on 61 crystals, our DFT code and VASP agreed within 0.05 eV on a centre and 1 point on a share nine times in ten, but another choice of orbitals often changes a share by 10 to 60% of itself, and typically moves a centre by 0.1 eV, or by 0.3 for an early metal's d and 0.7 for a metal's p."}, "notes": ["Our DFT code projects the states on free atoms' orbitals, made orthogonal by Löwdin's method, and our own script averages over energy, so counts and shares are approximate.", "A shell's centre is the mean energy of the middle 80% of its filled states, over all its element's atoms, and its marks are the means around their 10% and 90% points. Its count includes its share of the bonds, so a formally empty shell has one too.", "Energies are from the valence-band top, and states are counted down to −17 eV. A shell may have gaps between its marks, so its centre is a mean and needn't be a level. Weight in a distant band can pull a mark far out, and the centre too.", "The shares of the highest filled and the lowest empty state are means over any states that are degenerate with them. Those within 0.3 eV can differ, since a flatter band nearby can outweigh that state.", "These states are calculated without spin–orbit coupling, which would split Br 4p.", "The remaining notes are on the crystal's structure and ground state.", "The gap of a halide in r²SCAN+rVV10 is typically 25 to 35% too narrow, by our tests."], "caution": "Some of these results are doubtful; see the notes after them.", "values": {"filled_shells": {"Br 4p": {"electrons_per_atom": 5.7, "centre_eV": -0.87, "lower_mark_eV": -1.9, "upper_mark_eV": -0.2}}, "shares_within_0.3_eV_of_the_valence_band_top_percent": {"Br 4p": 99, "the rest": 1}, "shares_within_0.3_eV_of_the_conduction_band_bottom_percent": {"Br 4p": 4, "the rest": 96}, "shares_of_the_highest_filled_state_percent": {"Br 4p": 99, "the rest": 1}, "shares_of_the_lowest_empty_state_percent": {"Br 4p": 2, "the rest": 98}}, "structure": {"cell": {"a": 12.876, "b": 7.777, "c": 14.042, "beta": 106.61}, "sites": [["Na", "4a", 0, 0.0813, 0], ["Na", "4a", 0.1391, 0.3368, 0.3137], ["Na", "4a", 0.2923, 0.2921, 0.6571], ["Na", "4a", 0.3498, 0.133, -0.0322], ["Mg", "4a", 0.0511, 0.2008, 0.726], ["Br", "4a", 0.0826, 0.465, 0.6328], ["Br", "4a", 0.1729, 0.0226, 0.1859], ["Br", "4a", 0.1238, 0.2946, 0.9011], ["Br", "4a", 0.3118, 0.2154, 0.4673], ["Br", "4a", 0.3651, 0.3681, 0.1268], ["Br", "4a", 0.4526, 0.3183, 0.848]], "relaxed_in": "r²SCAN+rVV10", "starting_structure": "a calculated one from the Alexandria database"}, "ground_state": {"method": "r²SCAN+rVV10", "program": "our DFT code", "energy_above_hull_meV_per_atom": 94, "magnetic_order": "none"}, "notes_on_the_results": {"notes": ["The rest of the states lies in shells that aren't named, such as most elements' outer s, or in no orbital, as between the atoms. At the conduction-band bottom it is so large that the named shells are a poor description. Most metals' empty p shells aren't projected on, so their neighbours' counts and shares take in part of that weight.", "The remaining notes are on the crystal's structure and ground state.", "The crystal's relaxation moved far from the starting structure."]}, "run_times": {"this_property": ["Our DFT code, r²SCAN+rVV10 single point with density of states (22 atoms, 48 k-points, 405-point k-mesh for the density of states): 2.9 min on 16 vCPUs (Intel Xeon)."]}}